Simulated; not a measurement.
{"material": "ScSi on BAs(001)", "family": "semiconductors under one contact", "design": {"semiconductor": "BAs", "face": "(001)", "contact": "ScSi"}, "name": "ScSi on BAs(001)", "semiconductor": "BAs", "semiconductor_face": "(001)", "contact": "ScSi", "contact_structure": "CrB type", "contact_space_group": "Cmcm", "spin": "none, so any magnetic order is left out", "terminating_element": null, "segregated_element": null, "method": "Periodic cells of alternating semiconductor and contact, each with two interfaces and its own orientation of the contact, which takes the strain. The learned potential PET-MAD chose each cell's endings and arrangement. Our DFT code then relaxed all but the semiconductor's middle in r²SCAN (PAW, 480 eV). A barrier joins r²SCAN's Fermi level to the bulk's HSE06 band edges through the electrostatic potential in that middle, with spin–orbit coupling in the valence edge. It and the interface energy are means of the cell's two interfaces. The interface energy is against the bulk semiconductor and the strained contact, whose strain energy is the learned potential's, at the chemical potentials given, which are in the middle of any range that is left free, and against the pure element for any added atoms. That with no reservoir has each cell at the potentials that favour it least, of those that the two crystals allow. A relaxation has settled once its forces are under 0.12 eV/Å and the next step promises under 0.03 eV, or once they are under 0.35 eV/Å and two steps have gained under 0.03 eV.", "check_against_measurements": {"summary": "The calculated electron barriers were compared with 84 published values, for cleanly laid metals and a few silicides on 16 semiconductors, and their difference between two semiconductors under one contact was 0.42 eV off (root mean square), or 0.38 eV without two partly finished cases. Diamond, SiC, GaN and ZnO were then set aside, as their barriers had been 0.6 to 1.2 eV off in separate checks of changing the contact, and on the other eleven it was 0.30 eV off, against 0.58 eV for predicting none, with barriers that were 0.16 eV too low on average, and nearly 0.4 eV on ZnS, ZnTe and CdTe. The difference between two contacts on one III–V crystal was worse than predicting none, and so was that between two nitrides or other such compounds on Si or Ge. On Ge, counting a later comparison, six of the seven contacts that were calculated under 0.35 eV measure 0.49 to 0.60. The ordered alloys, InAs, GaSb, AlSb, AlP, BP, BAs, BeTe, CdSe, the polar faces of CdS, compound contacts on any of these but Si and Ge, hole barriers, interface energies and the effect of changing the face are unchecked.", "properties": {"electron barrier": {"bar": "missed, with an error in a change of 0.42 eV, against a bar of 0.40 and 1.50 for predicting no change, once two partly finished cases are counted", "least_change_taken_as_resolved": "0.45 eV"}}, "failed": {"a barrier's change between two contacts on one III–V crystal": "an error in a change of 0.22 eV, against a bar of 0.40 and 0.17 for predicting no change", "a barrier's change between two nitrides or other such compounds on Si or Ge": "an error in a change of 0.36 eV, against a bar of 0.40 and 0.26 for predicting no change"}}, "notes": ["arsenic's chemical potential is against its layers as r²SCAN relaxed them, which lie much further apart than in grey arsenic", "every interface is clean and at 0 K; the search lets the outer 3 to 4 Å of each crystal mix, which for a reactive metal can take up most or all of the contact, as that may be only 11 Å thick", "the search is short and can miss the lowest arrangement, and the barriers have no image lowering or band bending", "the k-mesh is shifted to leave out the zone's centre, so states at a band's very edge aren't sampled; a negative barrier means that the Fermi level lies in the band, and its size is rough", "VASP supplied the band edges' small steps from the k-mesh to the true extrema, and the spin–orbit shift"], "caution": "Some of these results are doubtful; see the notes after them.", "electron_barrier_eV": 1.08, "hole_barrier_eV": 0.68, "hse06_band_gap_eV": 1.76, "interface_energy_J_per_m2": 0.46, "interface_energy_with_no_reservoir_J_per_m2": 1.22, "values_are": "means over the cells", "cells_without_a_result": 0, "barrier_standard_error_eV": 0.15, "barrier_standard_error_is": "from the difference between a cell's two interfaces", "chemical_potentials_against_the_elements_eV": {"B": -0.1, "As": -0.1, "Sc": -0.89, "Si": -0.89}, "cells": [{"contact_face": "(010)", "contact_strains_percent": [3.3, -5.2], "area_angstrom2": 57.3, "formula": "As49B45Sc22Si16", "electron_barrier_eV": 0.95, "hole_barrier_eV": 0.81, "interface_energy_J_per_m2": 0.36, "rough_electron_barriers_at_the_semiconductors_upper_and_lower_faces_from_the_field_in_its_middle_eV": [0.85, 1.05], "k_mesh": [4, 4, 1], "largest_force_eV_per_angstrom": 0.063, "relaxation_settled": true, "thickest_mixed_layer_angstrom": 2.3, "contact_atoms": 38, "contact_atoms_over_3.6_angstrom_from_the_semiconductors": 21, "structure_from_the_learned_potential": {"lattice_angstrom": [[3.384, 6.769, 0.0], [-6.769, 3.384, 0.0], [3.695, -0.989, 35.235]], "species": ["Si", "Si", "Si", "Si", "Sc", "Sc", "Sc", "Sc", "Sc", "As", "As", "As", "As", "As", "B", "B", "B", "B", "B", "As", "As", "As", "As", "As", "B", "B", "B", "B", "B", "As", "As", "As", "As", "As", "B", "B", "B", "B", "B", "As", "As", "As", "As", "As", "B", "B", "B", "B", "B", "As", "As", "As", "As", "As", "B", "B", "B", "B", "B", "As", "As", "As", "As", "As", "B", "B", "B", "B", "B", "As", "As", "As", "As", "As", "B", "B", "B", "B", "B", "As", "As", "As", "As", "As", "B", "B", "B", "B", "B", "As", "As", "As", "As", "As", "Sc", "B", "B", "B", "B", "B", "As", "As", "As", "As", "Sc", "Sc", "Sc", "Sc", "Sc", "Sc", "Sc", "Sc", "Si", "Si", "Si", "Si", "Si", "Si", "Si", "Si", "Sc", "Sc", "Sc", "Sc", "Sc", "Sc", "Sc", "Sc", "Si", "Si", "Si", "Si"], "cartesian_positions_angstrom": [[-4.53, 3.511, -14.72], [-1.159, 1.83, -14.646], [-2.899, 6.925, -14.681], [0.507, 5.186, -14.602], [-5.382, 5.991, -13.998], [-2.051, 4.388, -13.919], [-0.364, 7.781, -13.842], [-3.669, 9.506, -13.768], [0.197, 5.007, -11.906], [-1.683, 6.885, -11.538], [-1.766, 3.148, -11.433], [-5.149, 3.659, -11.429], [1.775, 7.049, -11.373], [-5.026, 6.311, -11.332], [-3.331, 6.733, -10.219], [-0.003, 6.819, -10.207], [-3.408, 3.4, -10.197], [-0.028, 3.287, -10.162], [0.013, 0.085, -10.114], [-3.394, 8.462, -9.032], [0.015, 5.071, -8.989], [-0.042, 8.479, -8.974], [-3.33, 5.075, -8.972], [-0.014, 1.703, -8.869], [1.709, 5.074, -7.8], [-1.718, 8.456, -7.791], [-1.677, 5.067, -7.772], [-5.046, 5.092, -7.764], [-1.727, 1.702, -7.749], [-1.692, 6.771, -6.586], [-5.076, 3.383, -6.586], [1.682, 6.766, -6.584], [-5.062, 6.779, -6.577], [-1.694, 3.388, -6.564], [-0.004, 6.766, -5.384], [-3.389, 3.387, -5.377], [-3.378, 6.773, -5.38], [-6.771, 3.386, -5.389], [0.006, 3.385, -5.381], [-3.383, 1.692, -4.188], [-3.387, 5.08, -4.186], [-3.381, 8.465, -4.189], [0.002, 1.692, -4.19], [-0.001, 5.078, -4.186], [1.692, 5.077, -2.992], [-1.692, 1.692, -2.992], [-1.692, 5.077, -2.992], [-1.692, 8.461, -2.992], [-5.077, 5.077, -2.992], [1.692, 6.769, -1.795], [-1.692, 3.384, -1.795], [-1.692, 6.769, -1.795], [-5.077, 3.384, -1.795], [1.692, 3.384, -1.795], [-3.384, 6.769, -0.598], [-6.769, 3.384, -0.598], [0.0, 3.384, -0.598], [0.0, 6.769, -0.598], [-3.384, 3.384, -0.598], [-3.384, 8.461, 0.598], [0.0, 1.692, 0.598], [0.0, 5.077, 0.598], [-3.384, 1.692, 0.598], [-3.384, 5.077, 0.598], [-1.692, 5.077, 1.795], [-1.692, 8.461, 1.795], [-5.077, 5.077, 1.795], [1.692, 5.077, 1.795], [-1.692, 1.692, 1.795], [-1.692, 6.769, 2.992], [-5.077, 3.384, 2.992], [-5.077, 6.769, 2.992], [1.692, 6.769, 2.992], [-1.692, 3.384, 2.992], [-0.001, 3.396, 4.192], [0.012, 6.749, 4.173], [-3.381, 3.402, 4.192], [-3.404, 6.764, 4.18], [-3.383, 10.15, 4.193], [-0.06, 5.068, 5.403], [-3.34, 1.684, 5.32], [-3.381, 5.108, 5.431], [-3.425, 8.443, 5.351], [0.051, 1.712, 5.4], [-1.672, 8.369, 6.397], [1.606, 5.084, 6.565], [-1.637, 1.714, 6.561], [-1.735, 5.12, 6.676], [-5.022, 5.06, 6.68], [-5.005, 3.135, 7.659], [1.612, 6.778, 7.719], [-1.69, 6.888, 7.841], [-1.787, 3.414, 7.883], [1.715, 3.598, 8.02], [0.173, 1.512, 8.566], [-3.38, 9.46, 8.793], [-3.462, 2.657, 8.926], [0.05, 7.444, 8.927], [-3.307, 7.75, 8.946], [-0.32, 3.693, 9.289], [-4.222, 4.127, 10.554], [0.774, 6.056, 10.749], [-0.828, 2.401, 10.866], [-2.588, 7.459, 10.907], [1.642, 3.43, 11.061], [-1.647, 4.965, 11.135], [-3.385, 10.018, 11.265], [-0.064, 8.455, 11.31], [-4.242, 4.205, 13.417], [0.812, 5.924, 13.45], [-0.85, 2.539, 13.494], [-2.581, 7.594, 13.509], [1.671, 3.37, 14.014], [-1.719, 5.058, 14.03], [3.368, 6.757, 14.063], [-0.028, 8.454, 14.082], [0.841, 1.676, 15.616], [-2.568, 3.384, 15.623], [2.51, 5.071, 15.633], [-0.868, 6.754, 15.634], [-1.717, 9.29, 16.31], [1.673, 7.608, 16.282], [-3.405, 5.92, 16.275], [-0.019, 4.215, 16.255], [0.836, 1.662, 18.392], [-2.559, 3.368, 18.394], [2.53, 5.071, 18.418], [-0.876, 6.769, 18.4], [-1.701, 9.293, 19.126], [1.668, 7.601, 19.06], [-3.409, 5.908, 19.065], [-0.011, 4.222, 19.005]]}, "structure_relaxed_in_r2scan": {"lattice_angstrom": [[3.384, 6.769, 0.0], [-6.769, 3.384, 0.0], [3.717, -1.017, 35.311]], "species": ["Si", "Si", "Si", "Si", "Sc", "Sc", "Sc", "Sc", "Sc", "As", "As", "As", "As", "As", "B", "B", "B", "B", "B", "As", "As", "As", "As", "As", "B", "B", "B", "B", "B", "As", "As", "As", "As", "As", "B", "B", "B", "B", "B", "As", "As", "As", "As", "As", "B", "B", "B", "B", "B", "As", "As", "As", "As", "As", "B", "B", "B", "B", "B", "As", "As", "As", "As", "As", "B", "B", "B", "B", "B", "As", "As", "As", "As", "As", "B", "B", "B", "B", "B", "As", "As", "As", "As", "As", "B", "B", "B", "B", "B", "As", "As", "As", "As", "As", "Sc", "B", "B", "B", "B", "B", "As", "As", "As", "As", "Sc", "Sc", "Sc", "Sc", "Sc", "Sc", "Sc", "Sc", "Si", "Si", "Si", "Si", "Si", "Si", "Si", "Si", "Sc", "Sc", "Sc", "Sc", "Sc", "Sc", "Sc", "Sc", "Si", "Si", "Si", "Si"], "cartesian_positions_angstrom": [[-4.597, 3.514, -14.76], [-1.239, 1.83, -14.673], [-2.962, 6.91, -14.696], [0.43, 5.203, -14.616], [-5.461, 6.022, -14.063], [-2.124, 4.348, -13.972], [-0.44, 7.768, -13.924], [-3.767, 9.492, -13.858], [0.172, 5.031, -11.938], [-1.673, 6.914, -11.498], [-1.774, 3.146, -11.425], [-5.143, 3.614, -11.38], [1.81, 7.046, -11.374], [-5.021, 6.323, -11.357], [-3.33, 6.734, -10.227], [0.018, 6.816, -10.202], [-3.41, 3.4, -10.184], [-0.013, 3.287, -10.174], [0.019, 0.07, -10.091], [-3.388, 8.452, -9.013], [0.024, 5.067, -8.988], [-0.025, 8.479, -8.971], [-3.335, 5.077, -8.97], [-0.005, 1.698, -8.876], [1.711, 5.065, -7.79], [-1.708, 8.451, -7.785], [-1.671, 5.069, -7.774], [-5.043, 5.095, -7.758], [-1.716, 1.707, -7.744], [-1.684, 6.768, -6.581], [-5.071, 3.383, -6.584], [1.686, 6.764, -6.583], [-5.062, 6.775, -6.568], [-1.69, 3.391, -6.561], [0.001, 6.765, -5.38], [-3.386, 3.389, -5.376], [-3.375, 6.771, -5.378], [-6.767, 3.385, -5.39], [0.008, 3.384, -5.377], [-3.382, 1.692, -4.187], [-3.386, 5.079, -4.184], [-3.38, 8.464, -4.188], [0.001, 1.691, -4.188], [0.0, 5.076, -4.184], [1.692, 5.077, -2.992], [-1.692, 1.692, -2.992], [-1.692, 5.077, -2.992], [-1.692, 8.461, -2.992], [-5.077, 5.077, -2.992], [1.692, 6.769, -1.795], [-1.692, 3.384, -1.795], [-1.692, 6.769, -1.795], [-5.077, 3.384, -1.795], [1.692, 3.384, -1.795], [-3.384, 6.769, -0.598], [-6.769, 3.384, -0.598], [0.0, 3.384, -0.598], [0.0, 6.769, -0.598], [-3.384, 3.384, -0.598], [-3.384, 8.461, 0.598], [0.0, 1.692, 0.598], [0.0, 5.077, 0.598], [-3.384, 1.692, 0.598], [-3.384, 5.077, 0.598], [-1.692, 5.077, 1.795], [-1.692, 8.461, 1.795], [-5.077, 5.077, 1.795], [1.692, 5.077, 1.795], [-1.692, 1.692, 1.795], [-1.692, 6.769, 2.992], [-5.077, 3.384, 2.992], [-5.077, 6.769, 2.992], [1.692, 6.769, 2.992], [-1.692, 3.384, 2.992], [0.003, 3.397, 4.191], [0.014, 6.755, 4.181], [-3.369, 3.402, 4.18], [-3.4, 6.765, 4.178], [-3.377, 10.165, 4.191], [-0.039, 5.067, 5.412], [-3.32, 1.699, 5.327], [-3.36, 5.094, 5.412], [-3.409, 8.454, 5.343], [0.064, 1.725, 5.403], [-1.658, 8.399, 6.388], [1.639, 5.076, 6.564], [-1.618, 1.733, 6.568], [-1.724, 5.125, 6.676], [-4.977, 5.092, 6.668], [-5.042, 3.171, 7.66], [1.642, 6.786, 7.718], [-1.644, 6.912, 7.808], [-1.839, 3.445, 7.924], [1.847, 3.533, 7.932], [0.154, 1.659, 8.675], [-3.378, 9.506, 8.776], [-3.518, 2.65, 8.935], [0.066, 7.431, 8.921], [-3.246, 7.782, 8.906], [-0.717, 3.805, 9.572], [-4.302, 4.074, 10.594], [0.668, 5.946, 10.668], [-0.902, 2.387, 11.004], [-2.622, 7.458, 10.894], [1.612, 3.389, 11.007], [-1.792, 4.966, 11.334], [-3.473, 9.982, 11.268], [-0.12, 8.385, 11.321], [-4.304, 4.162, 13.483], [0.736, 5.888, 13.466], [-0.93, 2.498, 13.596], [-2.65, 7.561, 13.537], [1.61, 3.33, 14.022], [-1.788, 5.03, 14.099], [3.303, 6.716, 14.071], [-0.104, 8.412, 14.083], [0.794, 1.637, 15.683], [-2.631, 3.347, 15.713], [2.451, 5.028, 15.673], [-0.927, 6.728, 15.701], [-1.785, 9.242, 16.313], [1.617, 7.564, 16.292], [-3.46, 5.894, 16.299], [-0.071, 4.192, 16.27], [0.784, 1.633, 18.423], [-2.62, 3.342, 18.443], [2.477, 5.05, 18.467], [-0.926, 6.746, 18.466], [-1.759, 9.271, 19.136], [1.615, 7.576, 19.072], [-3.467, 5.884, 19.076], [-0.059, 4.199, 19.026]]}}, {"contact_face": "(130)", "contact_strains_percent": [3.3, -2.5], "area_angstrom2": 57.3, "formula": "As51B45Sc25Si20", "electron_barrier_eV": 1.21, "hole_barrier_eV": 0.55, "interface_energy_J_per_m2": 0.56, "rough_electron_barriers_at_the_semiconductors_upper_and_lower_faces_from_the_field_in_its_middle_eV": [1.5, 0.93], "k_mesh": [4, 4, 1], "largest_force_eV_per_angstrom": 0.089, "relaxation_settled": true, "thickest_mixed_layer_angstrom": 0.0, "contact_atoms": 45, "contact_atoms_over_3.6_angstrom_from_the_semiconductors": 31, "structure_from_the_learned_potential": {"lattice_angstrom": [[3.384, 6.769, 0.0], [-6.769, 3.384, 0.0], [1.776, 2.659, 38.764]], "species": ["Sc", "Sc", "Sc", "Sc", "Si", "Si", "Si", "Si", "Sc", "Sc", "Sc", "Sc", "Sc", "As", "As", "As", "As", "As", "B", "B", "B", "B", "B", "As", "As", "As", "As", "As", "B", "B", "B", "B", "B", "As", "As", "As", "As", "As", "B", "B", "B", "B", "B", "As", "As", "As", "As", "As", "B", "B", "B", "B", "B", "As", "As", "As", "As", "As", "B", "B", "B", "B", "B", "As", "As", "As", "As", "As", "B", "B", "B", "B", "B", "As", "As", "As", "As", "As", "B", "B", "B", "B", "B", "As", "As", "As", "As", "As", "B", "B", "B", "B", "B", "As", "As", "As", "As", "As", "B", "B", "B", "B", "B", "As", "As", "As", "As", "As", "As", "Sc", "Sc", "Sc", "Sc", "Si", "Si", "Si", "Si", "Sc", "Sc", "Sc", "Sc", "Si", "Si", "Si", "Si", "Sc", "Sc", "Sc", "Sc", "Si", "Si", "Si", "Si", "Sc", "Sc", "Sc", "Sc", "Si", "Si", "Si", "Si"], "cartesian_positions_angstrom": [[-3.082, 2.051, -13.852], [-1.373, 5.401, -13.794], [2.019, 5.828, -13.469], [0.329, 2.47, -13.454], [-2.237, 7.984, -12.985], [-3.882, 4.544, -12.919], [-1.468, 1.18, -11.939], [0.354, 4.613, -11.826], [-3.974, 6.705, -11.217], [-5.682, 3.393, -11.141], [-0.625, 7.04, -11.078], [-1.946, 3.54, -10.774], [1.779, 6.7, -9.581], [0.124, 1.817, -9.063], [-3.245, 8.218, -9.059], [-0.149, 5.011, -9.045], [-3.434, 1.899, -9.009], [-3.409, 5.123, -8.989], [-1.651, 1.758, -7.842], [1.69, 4.988, -7.843], [-5.064, 5.092, -7.747], [-1.676, 8.463, -7.738], [-1.746, 5.076, -7.734], [1.692, 6.762, -6.625], [-5.102, 3.392, -6.57], [-1.693, 3.386, -6.559], [-5.068, 6.768, -6.559], [-1.672, 6.774, -6.555], [0.008, 6.759, -5.39], [-3.397, 3.372, -5.385], [-3.375, 6.785, -5.375], [-6.776, 3.389, -5.393], [-0.001, 3.39, -5.379], [-3.381, 1.687, -4.188], [-3.384, 5.076, -4.19], [-3.387, 8.47, -4.185], [-0.005, 1.695, -4.189], [0.006, 5.076, -4.185], [1.692, 5.077, -2.992], [-1.692, 1.692, -2.992], [-1.692, 5.077, -2.992], [-1.692, 8.461, -2.992], [-5.077, 5.077, -2.992], [1.692, 6.769, -1.795], [-1.692, 3.384, -1.795], [-1.692, 6.769, -1.795], [-5.077, 3.384, -1.795], [1.692, 3.384, -1.795], [-3.384, 6.769, -0.598], [-6.769, 3.384, -0.598], [0.0, 3.384, -0.598], [0.0, 6.769, -0.598], [-3.384, 3.384, -0.598], [-3.384, 8.461, 0.598], [0.0, 1.692, 0.598], [0.0, 5.077, 0.598], [-3.384, 1.692, 0.598], [-3.384, 5.077, 0.598], [-1.692, 5.077, 1.795], [-1.692, 8.461, 1.795], [-5.077, 5.077, 1.795], [1.692, 5.077, 1.795], [-1.692, 1.692, 1.795], [-1.692, 6.769, 2.992], [-5.077, 3.384, 2.992], [-5.077, 6.769, 2.992], [1.692, 6.769, 2.992], [-1.692, 3.384, 2.992], [-0.001, 3.383, 4.188], [-0.001, 6.769, 4.188], [-3.386, 3.385, 4.187], [-3.385, 6.766, 4.187], [-3.384, 10.15, 4.188], [-0.002, 5.077, 5.385], [-3.382, 1.696, 5.382], [-3.384, 5.076, 5.386], [-3.387, 8.455, 5.383], [0.002, 1.688, 5.384], [-1.693, 8.46, 6.572], [-1.691, 1.685, 6.579], [1.688, 5.078, 6.581], [-5.076, 5.082, 6.582], [-1.694, 5.067, 6.584], [-1.687, 6.768, 7.767], [-5.082, 3.384, 7.767], [-1.679, 3.367, 7.783], [1.689, 6.766, 7.782], [1.679, 3.395, 7.786], [-3.38, 6.802, 8.948], [-3.386, 3.338, 8.948], [0.003, 0.04, 8.971], [-0.009, 6.722, 8.98], [-0.003, 3.382, 9.02], [-3.375, 5.07, 10.054], [-3.386, 8.532, 10.151], [-0.005, 8.39, 10.162], [-0.012, 1.703, 10.242], [-0.009, 5.057, 10.248], [-4.989, 5.082, 11.31], [-1.787, 5.059, 11.361], [-1.704, 8.454, 11.363], [1.729, 5.146, 11.411], [-1.747, 1.623, 11.432], [-4.624, 6.79, 12.431], [-2.141, 3.358, 12.52], [-4.731, 3.411, 12.549], [-2.038, 6.758, 12.577], [1.692, 6.76, 12.747], [-0.012, 4.078, 14.565], [-3.003, 9.742, 14.681], [-4.398, 6.252, 14.944], [-0.792, 6.586, 15.062], [-2.612, 3.27, 15.146], [-0.139, 1.983, 15.742], [1.608, 5.336, 15.876], [-1.062, 8.788, 16.773], [-2.701, 5.427, 16.885], [1.508, 7.544, 17.391], [-0.186, 4.11, 17.472], [-5.249, 4.55, 17.73], [-3.532, 7.941, 17.775], [-0.996, 6.678, 18.096], [-2.724, 3.286, 18.1], [1.43, 3.327, 19.525], [3.115, 6.733, 19.503], [-2.779, 5.446, 19.856], [-1.097, 8.826, 19.844], [0.576, 5.884, 20.259], [-1.132, 2.491, 20.255], [-3.609, 7.975, 20.696], [-5.303, 4.583, 20.69], [-1.227, 4.664, 21.99], [0.46, 8.049, 21.997], [1.354, 3.372, 22.426], [3.047, 6.757, 22.429], [-2.051, 7.189, 22.829], [-3.751, 3.808, 22.822], [0.51, 5.915, 23.178], [-1.196, 2.526, 23.171], [-3.837, 5.988, 24.568], [-2.141, 9.337, 24.56]]}, "structure_relaxed_in_r2scan": {"lattice_angstrom": [[3.384, 6.769, 0.0], [-6.769, 3.384, 0.0], [1.827, 2.748, 38.827]], "species": ["Sc", "Sc", "Sc", "Sc", "Si", "Si", "Si", "Si", "Sc", "Sc", "Sc", "Sc", "Sc", "As", "As", "As", "As", "As", "B", "B", "B", "B", "B", "As", "As", "As", "As", "As", "B", "B", "B", "B", "B", "As", "As", "As", "As", "As", "B", "B", "B", "B", "B", "As", "As", "As", "As", "As", "B", "B", "B", "B", "B", "As", "As", "As", "As", "As", "B", "B", "B", "B", "B", "As", "As", "As", "As", "As", "B", "B", "B", "B", "B", "As", "As", "As", "As", "As", "B", "B", "B", "B", "B", "As", "As", "As", "As", "As", "B", "B", "B", "B", "B", "As", "As", "As", "As", "As", "B", "B", "B", "B", "B", "As", "As", "As", "As", "As", "As", "Sc", "Sc", "Sc", "Sc", "Si", "Si", "Si", "Si", "Sc", "Sc", "Sc", "Sc", "Si", "Si", "Si", "Si", "Sc", "Sc", "Sc", "Sc", "Si", "Si", "Si", "Si", "Sc", "Sc", "Sc", "Sc", "Si", "Si", "Si", "Si"], "cartesian_positions_angstrom": [[-3.169, 1.993, -13.899], [-1.461, 5.358, -13.806], [1.929, 5.783, -13.476], [0.242, 2.38, -13.484], [-2.321, 7.943, -12.982], [-3.958, 4.496, -12.918], [-1.58, 1.139, -11.962], [0.243, 4.508, -11.873], [-4.068, 6.7, -11.244], [-5.815, 3.338, -11.212], [-0.648, 7.002, -11.106], [-2.137, 3.52, -10.912], [1.765, 6.767, -9.585], [0.157, 1.844, -9.057], [-3.251, 8.246, -9.052], [-0.108, 5.001, -9.058], [-3.449, 1.932, -9.004], [-3.387, 5.118, -8.977], [-1.641, 1.759, -7.836], [1.71, 5.002, -7.847], [-5.05, 5.089, -7.742], [-1.673, 8.471, -7.742], [-1.709, 5.088, -7.76], [1.702, 6.769, -6.615], [-5.088, 3.393, -6.561], [-1.683, 3.396, -6.572], [-5.055, 6.769, -6.563], [-1.662, 6.778, -6.562], [0.016, 6.764, -5.387], [-3.384, 3.375, -5.382], [-3.365, 6.786, -5.375], [-6.768, 3.391, -5.385], [0.009, 3.393, -5.381], [-3.378, 1.69, -4.185], [-3.381, 5.078, -4.189], [-3.384, 8.469, -4.182], [-0.004, 1.697, -4.187], [0.008, 5.079, -4.184], [1.692, 5.077, -2.992], [-1.692, 1.692, -2.992], [-1.692, 5.077, -2.992], [-1.692, 8.461, -2.992], [-5.077, 5.077, -2.992], [1.692, 6.769, -1.795], [-1.692, 3.384, -1.795], [-1.692, 6.769, -1.795], [-5.077, 3.384, -1.795], [1.692, 3.384, -1.795], [-3.384, 6.769, -0.598], [-6.769, 3.384, -0.598], [0.0, 3.384, -0.598], [0.0, 6.769, -0.598], [-3.384, 3.384, -0.598], [-3.384, 8.461, 0.598], [0.0, 1.692, 0.598], [0.0, 5.077, 0.598], [-3.384, 1.692, 0.598], [-3.384, 5.077, 0.598], [-1.692, 5.077, 1.795], [-1.692, 8.461, 1.795], [-5.077, 5.077, 1.795], [1.692, 5.077, 1.795], [-1.692, 1.692, 1.795], [-1.692, 6.769, 2.992], [-5.077, 3.384, 2.992], [-5.077, 6.769, 2.992], [1.692, 6.769, 2.992], [-1.692, 3.384, 2.992], [-0.0, 3.379, 4.187], [-0.001, 6.765, 4.185], [-3.385, 3.381, 4.184], [-3.384, 6.762, 4.184], [-3.383, 10.146, 4.185], [-0.001, 5.072, 5.382], [-3.384, 1.69, 5.379], [-3.385, 5.07, 5.381], [-3.385, 8.45, 5.379], [0.001, 1.682, 5.381], [-1.692, 8.452, 6.568], [-1.691, 1.675, 6.573], [1.691, 5.069, 6.574], [-5.075, 5.075, 6.577], [-1.695, 5.059, 6.575], [-1.688, 6.755, 7.759], [-5.079, 3.377, 7.76], [-1.681, 3.356, 7.772], [1.69, 6.755, 7.776], [1.684, 3.386, 7.779], [-3.378, 6.79, 8.94], [-3.382, 3.329, 8.937], [0.003, 0.028, 8.963], [-0.009, 6.708, 8.968], [-0.002, 3.371, 9.002], [-3.371, 5.056, 10.051], [-3.379, 8.515, 10.143], [-0.005, 8.376, 10.144], [-0.004, 1.692, 10.223], [-0.007, 5.039, 10.233], [-4.988, 5.066, 11.301], [-1.781, 5.038, 11.355], [-1.694, 8.438, 11.344], [1.73, 5.121, 11.403], [-1.745, 1.615, 11.41], [-4.64, 6.757, 12.423], [-2.137, 3.341, 12.5], [-4.733, 3.378, 12.512], [-2.018, 6.751, 12.551], [1.711, 6.749, 12.714], [-0.007, 4.115, 14.585], [-3.043, 9.823, 14.669], [-4.412, 6.301, 14.982], [-0.736, 6.624, 15.059], [-2.553, 3.28, 15.184], [-0.116, 2.018, 15.782], [1.614, 5.364, 15.884], [-1.057, 8.823, 16.766], [-2.68, 5.455, 16.87], [1.493, 7.572, 17.4], [-0.17, 4.142, 17.474], [-5.243, 4.576, 17.758], [-3.52, 7.985, 17.785], [-0.994, 6.704, 18.114], [-2.709, 3.322, 18.135], [1.419, 3.366, 19.542], [3.097, 6.77, 19.496], [-2.81, 5.491, 19.866], [-1.109, 8.863, 19.866], [0.58, 5.911, 20.3], [-1.126, 2.519, 20.296], [-3.614, 8.012, 20.748], [-5.314, 4.615, 20.74], [-1.261, 4.706, 21.993], [0.443, 8.085, 22.02], [1.324, 3.414, 22.442], [3.02, 6.804, 22.459], [-2.061, 7.227, 22.876], [-3.763, 3.837, 22.867], [0.488, 5.939, 23.232], [-1.212, 2.56, 23.218], [-3.878, 6.019, 24.572], [-2.166, 9.37, 24.607]]}}], "notes_on_the_results": {"notes": ["in cells 1 and 2 the two interfaces together are rich in the semiconductor's anions, as the search could choose among a face's endings and add atoms; a real contact with fewer to draw on could have another barrier", "in 1 of its 2 cells the two crystals have mixed, so the interface isn't abrupt: the barrier there is that of the mixed layer found, and not of the contact's own crystal and face, and the interface energy includes the heat of that reaction, as far as this thin cell and short search let it go", "the search could add or remove atoms at the chemical potentials given, as if from a reservoir, and the interface energy includes what that gained; had the two crystals been their only source, with pure elements left over, the same cells would give 1.22 J/m², or less if those elements reacted in turn"]}, "run_times": ["structure search with the learned potential PET-MAD, 2 runs (132 to 141 atoms): 457 to 709 s each on 16 vCPUs (AMD EPYC, Intel Xeon).", "r²SCAN relaxation in our DFT code, 2 runs (132 to 141 atoms): 125 to 167 s each on 16 vCPUs (AMD EPYC).", "r²SCAN single point in our DFT code (132 atoms): 366 s on 16 vCPUs (AMD EPYC).", "r²SCAN single point in our DFT code (141 atoms): 134 s on 16 vCPUs (AMD EPYC)."]}